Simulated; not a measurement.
{"material": "amorphous C₅₅H₃₃Si₁₂ at 2.372 g/cm³", "family": "covalent amorphous films", "design": {"base": "C", "second": "Si", "second_percent": 12, "third": "H", "third_percent": 33, "fourth": null, "fourth_percent": 0, "packing": 95}, "nominal_atomic_percent": {"C": 55.0, "H": 33.0, "Si": 12.0}, "method": "One cell of this glass, which learned potentials quenched from the melt and DFT then relaxed. One cell's values scatter about the glass's. Springs hindered gas molecules from forming while it was hot, and where there is Si they also hinder any O from bonding to C or H. The density is an input. So fast a quench leaves far more dangling bonds than a real film has, and the composition may really crystallise or unmix. VASP then calculated the cells in r²SCAN+rVV10 at one k-point, without spin. A cell counts as relaxed if no force is over 0.15 eV/Å. A learned potential proposes how the ions follow a strain or a field, and directions in which it slides are pinned. That can leave one cell's modulus a fifth too high. The moduli are Voigt's averages, an upper bound. Neighbours are counted within 0.4 Å of the sum of their covalent radii but not across four-membered rings, and their means are over the atoms other than hydrogen. The mean bond length averages each kind of bond's median, and leaves out bonds to hydrogen. The formation energy is from the elements' crystals and molecules, whose runs had their own cutoff and k-meshes, with no correction. The electrons' responses are plain r²SCAN's. The spectrum is of independent electrons on a finer mesh, with the empty bands raised by HSE06's shift. The index is at 633 nm, from ε∞ in a finite field, with that spectrum's dispersion. A defect's absorption can pull a cell's index below √ε∞.", "check_against_measurements": {"summary": "Against measurements on deposited films, at their measured densities, this method's mean error, and its root-mean-square error in a change, were: Young's modulus 15% high and 31% (9 cases, and 4 with no value); index 31% high and 76% (10 cases, and 7 with no value); dielectric constant κ 4% low and 23% (13 cases, and 1 with no value). Over amorphous materials of all sorts, they were 1% high and 2% for 50 bond lengths, and 1% high and 13% for 53 coordination numbers. The index did no better than predicting no change. No formation energy or thermal conductivity was compared.", "properties": {"Young's modulus": {"bar": "missed, with an error in a change of 31%, against a bar of 22% and 143% for predicting no change", "least_change_taken_as_resolved": "37%"}, "dielectric constant κ": {"bar": "missed, with an error in a change of 23%, against a bar of 15% and 40% for predicting no change", "least_change_taken_as_resolved": "27%"}, "mean bond length": {"bar": "missed, with an error in a change of 2.7% among films, against a bar of 2% and 22% for predicting no change", "least_change_taken_as_resolved": "4%"}, "mean coordination number": {"bar": "missed, with an error in a change of 13% (15% among films), against a bar of 10% and 69% for predicting no change", "least_change_taken_as_resolved": "17%"}}, "failed": {"refractive index": "an error in a change of 76%, against a bar of 3.5% and 18% for predicting no change"}}, "atoms_in_the_cell": {"C": 70, "H": 42, "Si": 15}, "density_g_per_cm3": 2.372, "youngs_modulus_gpa": 209.539, "mean_coordination": 3.612, "mean_bond_length_angstrom": 1.664, "formation_energy_ev_per_atom": 0.248, "pressure_gpa": 12.711, "bulk_modulus_gpa": 160.329, "shear_modulus_gpa": 81.712, "hse06_gap_between_levels_at_gamma_ev": 0.576, "failures": ["It gave no response to a field. Its ε∞ was very uneven or far too large, as a level in the gap can make it, and is left out."], "structure_from_the_learned_potential": {"cubic_cell_side_angstrom": 9.702, "positions_angstrom": {"C": [[9.044, 6.713, 3.504], [6.037, 3.062, 7.982], [8.407, 8.797, 9.419], [2.499, 5.369, 7.608], [7.748, 7.28, 3.706], [6.207, 2.633, 1.116], [0.689, 0.757, 0.352], [2.321, 5.337, 9.087], [5.896, 0.088, 5.94], [3.022, 5.0, 4.127], [0.007, 2.979, 9.118], [8.044, 5.132, 1.957], [0.565, 1.381, 7.431], [8.847, 7.339, 9.465], [6.299, 8.796, 5.014], [8.773, 8.859, 5.125], [0.475, 6.553, 7.443], [7.115, 3.551, 4.299], [8.859, 1.922, 7.299], [8.031, 1.109, 6.55], [5.787, 2.188, 6.971], [1.832, 6.465, 6.753], [2.532, 2.082, 1.151], [4.92, 3.909, 8.37], [0.546, 7.075, 8.871], [8.475, 2.709, 8.363], [9.062, 0.126, 0.613], [9.189, 5.711, 2.532], [7.234, 3.139, 8.721], [4.786, 2.642, 0.728], [4.47, 0.127, 6.316], [1.632, 0.952, 1.327], [3.633, 7.863, 0.879], [7.243, 7.293, 7.505], [2.923, 8.583, 7.832], [8.89, 9.426, 2.061], [4.255, 3.704, 9.564], [2.16, 0.04, 2.364], [5.771, 9.387, 1.924], [7.764, 6.556, 8.743], [7.589, 8.368, 4.579], [5.317, 7.1, 3.572], [6.771, 5.632, 2.253], [5.193, 8.087, 4.504], [3.059, 6.694, 1.694], [7.012, 5.23, 6.062], [8.837, 0.082, 6.112], [1.588, 6.472, 1.445], [6.609, 6.692, 3.108], [0.401, 9.666, 6.859], [8.228, 4.137, 1.011], [0.75, 5.342, 2.031], [2.377, 7.962, 6.544], [1.456, 6.22, 9.67], [2.24, 3.558, 1.159], [4.843, 7.293, 0.188], [6.629, 1.155, 6.479], [3.861, 1.667, 1.08], [6.389, 6.37, 6.752], [0.887, 1.714, 8.91], [0.468, 7.034, 4.301], [1.232, 8.761, 6.006], [4.086, 9.587, 7.759], [5.071, 6.505, 6.869], [7.013, 3.706, 0.35], [0.883, 4.098, 1.398], [9.472, 3.613, 0.728], [6.217, 4.562, 4.941], [3.002, 4.292, 0.141], [0.352, 8.203, 5.054]], "H": [[0.068, 5.537, 7.505], [8.111, 5.559, 8.477], [4.73, 7.408, 7.336], [6.217, 0.074, 2.825], [5.437, 8.002, 9.331], [5.882, 5.112, 1.927], [1.701, 8.766, 2.4], [8.033, 4.037, 3.957], [1.972, 4.455, 7.281], [2.846, 7.6, 4.065], [6.927, 6.405, 9.412], [3.563, 5.808, 1.269], [7.994, 8.834, 2.141], [1.051, 7.386, 1.683], [6.373, 4.577, 0.233], [2.83, 8.103, 0.2], [9.476, 7.105, 6.85], [8.865, 2.262, 1.993], [3.225, 7.732, 8.409], [4.586, 6.471, 9.227], [6.649, 8.153, 7.801], [5.501, 6.863, 0.931], [6.666, 1.695, 0.789], [1.932, 2.011, 8.946], [0.52, 3.766, 8.535], [6.074, 8.363, 1.833], [6.054, 5.353, 4.238], [8.036, 7.695, 6.896], [3.783, 0.805, 8.28], [8.347, 9.177, 8.407], [9.683, 8.801, 2.438], [8.393, 0.989, 0.449], [7.943, 5.585, 5.603], [7.446, 2.863, 5.082], [7.352, 4.488, 6.789], [8.851, 7.038, 0.807], [2.135, 9.082, 8.389], [6.19, 0.206, 1.068], [4.958, 9.26, 8.323], [0.187, 9.046, 7.733], [7.367, 8.783, 0.043], [1.012, 8.06, 8.899]], "Si": [[0.222, 3.901, 5.665], [3.627, 6.502, 3.361], [4.343, 2.08, 3.796], [2.495, 0.625, 4.089], [8.642, 1.267, 3.074], [2.615, 3.499, 3.079], [3.951, 9.559, 1.656], [0.775, 2.336, 4.069], [1.752, 2.34, 6.303], [4.102, 1.947, 6.196], [1.508, 5.68, 5.044], [4.393, 4.095, 5.073], [6.539, 2.324, 3.04], [4.175, 4.959, 7.126], [3.583, 8.647, 5.234]]}}, "structure_relaxed_by_dft": {"cubic_cell_side_angstrom": 9.702, "positions_angstrom": {"C": [[9.02, 6.711, 3.502], [6.057, 3.102, 7.94], [8.373, 8.822, 9.373], [2.47, 5.363, 7.606], [7.727, 7.295, 3.693], [6.256, 2.566, 1.083], [0.708, 0.719, 0.306], [2.293, 5.315, 9.091], [5.955, 0.115, 5.926], [2.956, 4.997, 4.212], [0.039, 2.999, 9.121], [8.025, 5.117, 1.953], [0.634, 1.433, 7.382], [8.816, 7.363, 9.47], [6.306, 8.799, 5.027], [8.76, 8.858, 5.152], [0.457, 6.606, 7.47], [7.173, 3.566, 4.295], [8.995, 2.231, 7.052], [8.096, 1.256, 6.43], [5.836, 2.261, 6.884], [1.807, 6.487, 6.784], [2.522, 2.065, 1.195], [4.941, 3.899, 8.379], [0.532, 7.097, 8.901], [8.536, 2.819, 8.291], [9.057, 0.135, 0.56], [9.164, 5.69, 2.55], [7.281, 3.135, 8.684], [4.799, 2.669, 0.802], [4.527, 0.125, 6.351], [1.627, 0.922, 1.314], [3.586, 7.844, 0.87], [7.204, 7.276, 7.533], [2.929, 8.606, 7.847], [8.868, 9.404, 2.001], [4.285, 3.718, 9.604], [2.141, 0.021, 2.398], [5.719, 9.349, 1.963], [7.737, 6.55, 8.772], [7.59, 8.373, 4.572], [5.297, 7.074, 3.612], [6.743, 5.623, 2.243], [5.201, 8.048, 4.558], [3.041, 6.678, 1.722], [7.036, 5.216, 6.075], [8.847, 0.142, 6.111], [1.573, 6.448, 1.467], [6.582, 6.692, 3.093], [0.407, 0.024, 6.844], [8.231, 4.137, 1.002], [0.741, 5.327, 2.074], [2.375, 7.974, 6.557], [1.444, 6.204, 9.684], [2.252, 3.553, 1.194], [4.797, 7.263, 0.182], [6.695, 1.249, 6.387], [3.86, 1.677, 1.126], [6.379, 6.339, 6.774], [0.899, 1.723, 8.889], [0.424, 7.014, 4.321], [1.239, 8.793, 5.986], [4.098, 9.617, 7.797], [5.055, 6.447, 6.865], [7.037, 3.657, 0.333], [0.89, 4.086, 1.426], [9.484, 3.603, 0.748], [6.25, 4.553, 4.942], [3.008, 4.278, 0.145], [0.337, 8.216, 5.061]], "H": [[9.701, 5.607, 7.49], [8.095, 5.554, 8.514], [4.697, 7.334, 7.361], [6.179, 0.089, 2.836], [5.394, 7.964, 9.313], [5.854, 5.091, 1.916], [1.698, 8.736, 2.471], [8.091, 4.071, 3.983], [1.947, 4.444, 7.261], [2.804, 7.592, 4.116], [6.906, 6.394, 9.454], [3.544, 5.787, 1.303], [7.944, 8.843, 2.064], [1.03, 7.362, 1.704], [6.37, 4.509, 0.224], [2.773, 8.042, 0.189], [9.492, 7.216, 6.892], [8.873, 2.257, 2.004], [3.238, 7.746, 8.411], [4.526, 6.428, 9.24], [6.589, 8.124, 7.827], [5.457, 6.843, 0.933], [6.679, 1.625, 0.71], [1.948, 2.019, 8.955], [0.625, 3.789, 8.611], [6.023, 8.32, 1.902], [6.114, 5.347, 4.238], [8.005, 7.68, 6.932], [3.78, 0.852, 8.286], [8.32, 9.187, 8.353], [9.638, 8.734, 2.359], [8.42, 1.031, 0.417], [7.955, 5.614, 5.618], [7.486, 2.843, 5.052], [7.383, 4.472, 6.797], [8.808, 7.106, 0.826], [2.138, 9.102, 8.409], [6.11, 0.135, 1.069], [4.947, 9.295, 8.405], [0.187, 9.081, 7.699], [7.329, 8.825, 0.001], [0.997, 8.082, 8.944]], "Si": [[0.236, 3.684, 5.722], [3.584, 6.509, 3.404], [4.389, 2.109, 3.694], [2.53, 0.613, 4.124], [8.669, 1.217, 3.048], [2.645, 3.508, 3.09], [3.91, 9.546, 1.645], [0.791, 2.3, 4.022], [1.915, 2.227, 6.253], [4.195, 1.934, 6.094], [1.431, 5.678, 5.1], [4.408, 4.104, 5.054], [6.621, 2.346, 3.001], [4.148, 4.906, 7.126], [3.616, 8.64, 5.284]]}}, "run_times": ["melt and quenches on learned NEPs in LAMMPS, and an anneal on PET-MAD-S 1.6, 6 runs (127 to 133 atoms): 4,499 to 6,171 s each on 4 vCPUs (Intel Xeon).", "r²SCAN+rVV10 relaxation in VASP, 4 runs (127 to 133 atoms): 420 to 836 s each on 16 vCPUs (AMD EPYC, Intel Xeon).", "r²SCAN response to a field in VASP, with no result: 3,375 s on 16 vCPUs (AMD EPYC).", "r²SCAN+rVV10 elastic constants in VASP, 4 runs (127 to 133 atoms): 607 to 1,584 s each on 16 vCPUs (AMD EPYC, Intel Xeon).", "HSE06 levels in VASP, 2 runs (127 to 133 atoms): 54 to 71 s each on 16 vCPUs (AMD EPYC, Intel Xeon).", "r²SCAN optical spectrum in VASP, 2 runs (127 to 133 atoms): 249 to 333 s each on 16 vCPUs (AMD EPYC).", "r²SCAN response to a field in VASP (127 atoms): 1,127 s on 16 vCPUs (Intel Xeon).", "r²SCAN+rVV10 force constants in VASP (127 atoms): 714 s on 16 vCPUs (Intel Xeon)."]}